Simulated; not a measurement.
{"material": "Sr(111) on C-ended WC(0001) (tungsten carbide structure)", "family": "metal films on conducting carbides and nitrides", "design": {"metal": "Sr(111)", "substrate": "WC(0001):C"}, "interface": "Sr(111) on C-ended WC(0001) (tungsten carbide structure)", "metal_structure": "fcc", "model": "A clean film on a clean face, at 0 K. It is strained to a common cell with at least six of its atoms to a layer, and never to a smaller one or a multiple of that, even where the two lattices match, so it usually meets the face at many different sites. The work of adhesion is the work to part them, or twice the metal's surface energy if that is less. The contact angle follows from it by the Young–Dupré equation.", "method": "r²SCAN+rVV10 with PAW at 450 eV, in the DFT code. The learned potential PET-MAD searched for the face's reconstruction and the film's placing, and DFT relaxed the lowest that it found, with the ceramic's lower half held and the film's outer layers rigid. There is no dipole correction. Each material's crystal and surface energy, and an insulator's band edges, were calculated once beforehand, and aren't among this design's timed runs.", "check_against_measurements": {"summary": "The work of adhesion was compared with published wetting, mostly read at second hand (Samsonov 1980, Xiao 1996, Nicholas 1998, Frage 2002, and others). Nearly all is of liquid drops, whose works were divided by 0.78, the median ratio of the liquids' measured tensions to the calculated surface energies. Only six pairs on these crystals were scored, too few for a verdict. Changes between Ag, Cu, Co and Ni on TiN were 0.89 J/m² off, against 1.68 for predicting none. The one change of substrate was 2.7 J/m² off, against a single doubtful angle for Co on ZrN, so the least change is supported only for a change of metal. On TiN and TiC, Ag, Cu, Co and Sn came out 0.5 to 1.2 J/m² too high. Pairs that reacted in the laboratory or were disputed were left out, though some are allowed here, such as Co on TiC. The angle was not scored, and the height is unchecked. Those six are all on the rock salt structure. Two that were found later, Cu on Mo₂C and Ag on Ti₂SnC, were missed by 0.1 and 0.2 J/m². The second was calculated to wet fully, so its value is just twice silver's surface energy. The other structures are unchecked, as are films of Sb, Bi and compounds.", "properties": {"work of adhesion": {"bar": "missed, with an error in a change of 1.30 J/m² where at most 0.45 was allowed, on 4 independent changes where 8 were needed", "least_change_taken_as_resolved": "1.5 J/m²"}}}, "caution": "Some of these results are doubtful; see the notes after them.", "work_of_adhesion_J_per_m2": 0.86, "work_to_part_J_per_m2": 3.34, "work_to_part_before_sides_relax_J_per_m2": 3.75, "work_to_part_by_PET_MAD_J_per_m2": 3.8, "contact_angle_degrees": 0, "metal_surface_energy_J_per_m2": 0.43, "ceramic_surface_energy_mean_of_both_faces_J_per_m2": 5.39, "first_layer_above_highest_ceramic_atom_angstrom": 1.78, "first_layer_to_nearest_ceramic_atom": {"Sr–W": {"least_angstrom": 3.33, "mean_angstrom": 3.39}, "Sr–C": {"least_angstrom": 2.38, "mean_angstrom": 2.44}}, "in_the_top_angstrom_of_a_cell_of_the_bare_face": "1 C", "area_angstrom2": 117.1, "film_principal_strains": [0.0246, 0.0246], "angle_as_laid_between_film_shortest_in_plane_bond_and_face_shortest_repeat_degrees": 19.1, "k_mesh": [3, 3, 1], "structure_relaxed_by_PET_MAD": {"cell_angstrom": [[11.627, 0.0, 0.0], [-5.813, 10.069, 0.0], [0.0, 0.0, 30.639]], "elements": ["W", "W", "W", "W", "W", "W", "W", "W", "W", "W", "W", "W", "W", "W", "W", "W", "C", "C", "C", "C", "C", "C", "C", "C", "C", "C", "C", "C", "C", "C", "C", "C", "W", "W", "W", "W", "W", "W", "W", "W", "W", "W", "W", "W", "W", "W", "W", "W", "C", "C", "C", "C", "C", "C", "C", "C", "C", "C", "C", "C", "C", "C", "C", "C", "W", "W", "W", "W", "W", "W", "W", "W", "W", "W", "W", "W", "W", "W", "W", "W", "C", "C", "C", "C", "C", "C", "C", "C", "C", "C", "C", "C", "C", "C", "C", "C", "Sr", "Sr", "Sr", "Sr", "Sr", "Sr", "Sr", "Sr", "Sr", "Sr", "Sr", "Sr", "Sr", "Sr", "Sr", "Sr", "Sr", "Sr", "Sr", "Sr", "Sr", "Sr", "Sr", "Sr", "Sr", "Sr", "Sr", "Sr"], "positions_angstrom": [[5.813, 10.069, 5.5], [10.173, 2.517, 5.5], [8.72, 5.034, 5.5], [7.266, 7.551, 5.5], [-2.907, 10.069, 5.5], [1.453, 2.517, 5.5], [-0.0, 5.034, 5.5], [-1.454, 7.551, 5.5], [-0.0, 10.069, 5.5], [4.36, 2.517, 5.5], [2.906, 5.034, 5.5], [1.453, 7.551, 5.5], [2.906, 10.069, 5.5], [7.266, 2.517, 5.5], [5.813, 5.034, 5.5], [4.36, 7.551, 5.5], [-0.0, 1.678, 6.859], [-1.454, 4.195, 6.859], [-2.907, 6.712, 6.859], [-4.36, 9.23, 6.859], [2.906, 1.678, 6.859], [1.453, 4.195, 6.859], [-0.0, 6.712, 6.859], [-1.454, 9.23, 6.859], [5.813, 1.678, 6.859], [4.36, 4.195, 6.859], [2.906, 6.712, 6.859], [1.453, 9.23, 6.859], [8.72, 1.678, 6.859], [7.266, 4.195, 6.859], [5.813, 6.712, 6.859], [4.36, 9.23, 6.859], [0.0, 0.0, 8.296], [-1.453, 2.517, 8.296], [-2.907, 5.034, 8.296], [-4.36, 7.552, 8.296], [2.907, 0.0, 8.296], [1.453, 2.517, 8.296], [-0.0, 5.034, 8.296], [-1.453, 7.552, 8.296], [5.813, 0.0, 8.296], [4.36, 2.517, 8.296], [2.907, 5.034, 8.296], [1.453, 7.552, 8.296], [8.72, 0.0, 8.296], [7.267, 2.517, 8.296], [5.813, 5.034, 8.296], [4.36, 7.552, 8.296], [0.005, 1.68, 9.658], [-1.451, 4.2, 9.663], [-2.907, 6.715, 9.671], [-4.36, 9.229, 9.671], [2.904, 1.678, 9.664], [1.454, 4.196, 9.695], [-0.0, 6.71, 9.658], [-1.457, 9.231, 9.646], [5.811, 1.681, 9.652], [4.359, 4.199, 9.658], [2.91, 6.71, 9.663], [1.454, 9.227, 9.653], [8.724, 1.681, 9.653], [7.269, 4.2, 9.646], [5.816, 6.714, 9.671], [4.363, 9.228, 9.646], [5.824, 10.064, 11.187], [10.17, 2.517, 11.174], [8.73, 5.047, 11.187], [7.272, 7.554, 11.259], [-2.914, 10.072, 11.185], [1.461, 2.525, 11.256], [0.008, 5.032, 11.257], [-1.457, 7.552, 11.187], [0.013, 10.078, 11.19], [4.371, 2.514, 11.176], [2.905, 5.037, 11.256], [1.46, 7.562, 11.175], [2.902, 10.076, 11.192], [7.272, 2.51, 11.19], [5.822, 5.046, 11.186], [4.37, 7.544, 11.186], [-0.001, 1.645, 12.355], [-1.482, 4.21, 12.383], [-2.884, 6.723, 12.457], [-4.362, 9.244, 12.454], [2.927, 1.647, 12.386], [1.463, 4.201, 12.555], [-0.02, 6.742, 12.354], [-1.408, 9.261, 12.308], [5.794, 1.7, 12.386], [4.403, 4.211, 12.353], [2.94, 6.744, 12.383], [1.461, 9.202, 12.389], [8.757, 1.698, 12.386], [7.279, 4.152, 12.311], [5.819, 6.703, 12.456], [4.325, 9.254, 12.31], [9.253, 13.217, 14.302], [5.376, 13.092, 14.3], [13.09, 10.914, 14.232], [7.204, 16.506, 14.301], [13.207, 15.507, 14.276], [3.234, 18.793, 14.278], [11.199, 18.582, 14.278], [12.234, 13.286, 18.156], [8.077, 11.835, 18.154], [15.607, 10.486, 18.155], [9.023, 16.164, 18.145], [4.811, 14.817, 18.158], [5.676, 19.043, 18.152], [13.116, 17.63, 18.239], [14.76, 12.85, 21.637], [10.608, 11.412, 21.637], [6.455, 9.973, 21.637], [11.438, 15.727, 21.637], [7.286, 14.288, 21.637], [8.116, 18.604, 21.637], [3.964, 17.165, 21.637], [9.777, 13.809, 25.139], [5.625, 12.371, 25.139], [13.099, 10.932, 25.139], [6.455, 16.686, 25.139], [13.93, 15.248, 25.139], [3.133, 19.563, 25.139], [10.608, 18.124, 25.139]]}, "structure_relaxed_by_DFT": {"cell_angstrom": [[11.627, 0.0, 0.0], [-5.813, 10.069, 0.0], [0.0, 0.0, 30.639]], "elements": ["W", "W", "W", "W", "W", "W", "W", "W", "W", "W", "W", "W", "W", "W", "W", "W", "C", "C", "C", "C", "C", "C", "C", "C", "C", "C", "C", "C", "C", "C", "C", "C", "W", "W", "W", "W", "W", "W", "W", "W", "W", "W", "W", "W", "W", "W", "W", "W", "C", "C", "C", "C", "C", "C", "C", "C", "C", "C", "C", "C", "C", "C", "C", "C", "W", "W", "W", "W", "W", "W", "W", "W", "W", "W", "W", "W", "W", "W", "W", "W", "C", "C", "C", "C", "C", "C", "C", "C", "C", "C", "C", "C", "C", "C", "C", "C", "Sr", "Sr", "Sr", "Sr", "Sr", "Sr", "Sr", "Sr", "Sr", "Sr", "Sr", "Sr", "Sr", "Sr", "Sr", "Sr", "Sr", "Sr", "Sr", "Sr", "Sr", "Sr", "Sr", "Sr", "Sr", "Sr", "Sr", "Sr"], "positions_angstrom": [[5.813, 10.069, 5.5], [10.173, 2.517, 5.5], [8.72, 5.034, 5.5], [7.266, 7.551, 5.5], [-2.907, 10.069, 5.5], [1.453, 2.517, 5.5], [-0.0, 5.034, 5.5], [-1.454, 7.551, 5.5], [-0.0, 10.069, 5.5], [4.36, 2.517, 5.5], [2.906, 5.034, 5.5], [1.453, 7.551, 5.5], [2.906, 10.069, 5.5], [7.266, 2.517, 5.5], [5.813, 5.034, 5.5], [4.36, 7.551, 5.5], [-0.0, 1.678, 6.859], [-1.454, 4.195, 6.859], [-2.907, 6.712, 6.859], [-4.36, 9.23, 6.859], [2.906, 1.678, 6.859], [1.453, 4.195, 6.859], [-0.0, 6.712, 6.859], [-1.454, 9.23, 6.859], [5.813, 1.678, 6.859], [4.36, 4.195, 6.859], [2.906, 6.712, 6.859], [1.453, 9.23, 6.859], [8.72, 1.678, 6.859], [7.266, 4.195, 6.859], [5.813, 6.712, 6.859], [4.36, 9.23, 6.859], [0.0, 0.0, 8.296], [-1.453, 2.517, 8.296], [-2.907, 5.034, 8.296], [-4.36, 7.552, 8.296], [2.907, 0.0, 8.296], [1.453, 2.517, 8.296], [0.0, 5.034, 8.296], [-1.453, 7.552, 8.296], [5.813, 0.0, 8.296], [4.36, 2.517, 8.296], [2.907, 5.034, 8.296], [1.453, 7.552, 8.296], [8.72, 0.0, 8.296], [7.267, 2.517, 8.296], [5.813, 5.034, 8.296], [4.36, 7.552, 8.296], [0.005, 1.675, 9.655], [-1.453, 4.2, 9.657], [-2.91, 6.713, 9.662], [-4.362, 9.226, 9.662], [2.9, 1.676, 9.657], [1.452, 4.194, 9.681], [-0.006, 6.708, 9.655], [-1.448, 9.234, 9.648], [5.809, 1.679, 9.648], [4.358, 4.2, 9.655], [2.909, 6.708, 9.657], [1.453, 9.226, 9.648], [8.722, 1.679, 9.648], [7.268, 4.187, 9.648], [5.814, 6.713, 9.662], [4.351, 9.232, 9.648], [5.822, 10.065, 11.168], [10.167, 2.515, 11.15], [8.726, 5.041, 11.167], [7.263, 7.548, 11.26], [-2.924, 10.068, 11.168], [1.454, 2.524, 11.217], [0.003, 5.021, 11.216], [-1.463, 7.537, 11.168], [0.003, 10.069, 11.172], [4.357, 2.511, 11.148], [2.892, 5.029, 11.217], [1.452, 7.549, 11.149], [2.896, 10.069, 11.172], [7.263, 2.506, 11.173], [5.804, 5.042, 11.168], [4.36, 7.534, 11.167], [-0.009, 1.637, 12.29], [-1.492, 4.202, 12.311], [-2.894, 6.705, 12.399], [-4.37, 9.24, 12.4], [2.909, 1.637, 12.31], [1.45, 4.19, 12.48], [-0.033, 6.728, 12.289], [-1.423, 9.246, 12.256], [5.774, 1.689, 12.318], [4.39, 4.204, 12.288], [2.931, 6.73, 12.31], [1.453, 9.184, 12.318], [8.748, 1.694, 12.318], [7.264, 4.151, 12.257], [5.798, 6.694, 12.399], [4.321, 9.243, 12.256], [9.21, 13.213, 14.271], [5.387, 13.103, 14.271], [13.076, 10.903, 14.22], [7.2, 16.475, 14.272], [13.148, 15.505, 14.266], [3.247, 18.733, 14.266], [11.211, 18.613, 14.266], [12.247, 13.288, 18.071], [8.047, 11.834, 18.069], [15.576, 10.475, 18.072], [9.018, 16.157, 18.06], [4.78, 14.843, 18.059], [5.655, 19.063, 18.074], [13.096, 17.633, 18.177], [14.764, 12.846, 21.596], [10.612, 11.408, 21.596], [6.459, 9.969, 21.596], [11.442, 15.723, 21.596], [7.29, 14.285, 21.596], [8.12, 18.6, 21.596], [3.968, 17.162, 21.596], [9.781, 13.805, 25.098], [5.629, 12.367, 25.098], [13.103, 10.928, 25.098], [6.459, 16.682, 25.098], [13.934, 15.244, 25.098], [3.137, 19.559, 25.098], [10.612, 18.121, 25.098]]}, "work_of_adhesion_is_capped": "The calculated work to part is larger than the metal's own work of cohesion, so the work of adhesion is the latter. The work to part is the interface's, and a margin of under about 0.1 J/m² doesn't settle which would break first.", "notes_on_the_results": {"warnings": ["The first layer's atoms have moved sideways against one another by 0.7 Å in rms, so that layer has turned or rearranged under the rest of the film, and the results are for that structure. In PET-MAD this placing takes 3.80 J/m² to part, against a median of 3.80 for all 16.", "The ceramic's highest atom, from which the height is taken, is one C that stands 0.20 Å higher than the top of the bare face. It needn't have risen alone."]}, "run_times": ["search of a film's placings with PET-MAD (124 atoms): 97 s on 16 vCPUs (AMD EPYC).", "r²SCAN+rVV10 relaxation of a slab, 5 runs (28 to 124 atoms): 26 to 368 s each on 16 vCPUs (AMD EPYC)."]}